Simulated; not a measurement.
{"formula": "AgSbSe2", "space_group": "C2/c", "property": "band gap", "method": {"name": "HSE06, without phonons or spin–orbit coupling, but for the values that name the coupling", "program": "dft", "known_error": "In our tests on 80 compounds of Cu or Ag, HSE06 missed the measured gap by 0.35 eV on average, and was usually too narrow."}, "notes": ["HSE06's band edges were sought on its k-mesh, at points where the ground state's bands lie at or near their edges, and where its own levels pointed to a narrower gap. So a place that symmetry doesn't fix is usually taken from those bands, and is only rough.", "The change that spin–orbit coupling makes to the gap is from HSE06 made self-consistent with it.", "Coordinates of k are in the reciprocal axes of the conventional cell."], "values": {"band_gap_eV": 1.33, "gap_type": "indirect", "valence_top_at": "Γ", "conduction_bottom_at": "zone-boundary point k = (1, 0, 0)", "least_direct_gap_eV": 1.56, "least_direct_gap_at": "near k = (0.89, 0, −0.22)", "band_gap_with_spin_orbit_eV": 1.29, "least_direct_gap_with_spin_orbit_eV": 1.51}, "measured": ["Measured on AgSbSe2 (Fm-3m): band gap 0.58 eV (298 K)."], "structure": {"cell": {"a": 13.331, "b": 4.441, "c": 13.804, "beta": 97.76}, "sites": [["Ag", "4a", 0, 0, 0], ["Ag", "4e", 0, 0.5066, 0.25], ["Sb", "8f", 0.2424, 0, 0.3728], ["Se", "8f", 0.1061, 0.38, 0.9231], ["Se", "8f", 0.1373, 0.0937, 0.1948]], "relaxed_in": "r²SCAN+rVV10", "starting_structure": "a calculated one from the Open Quantum Materials Database"}, "ground_state": {"method": "r²SCAN+rVV10", "program": "dft", "energy_above_hull_meV_per_atom": 0, "band_gap_eV": 0.99, "band_gap_with_spin_orbit_eV": 0.96, "magnetic_order": "none"}, "run_times": {"this_property": ["HSE06 single point with band energies (16 atoms, 40 k-points, bands at 11 k-points): 41 s on 32 vCPUs (AMD EPYC).", "HSE06 single point with band energies (16 atoms, 15 k-points, bands at 2 k-points): 21 s on 16 vCPUs (AMD EPYC).", "HSE06+SOC single point with band energies (16 atoms, 15 k-points, bands at 2 k-points): 1.8 min on 32 vCPUs (AMD EPYC).", "Together these used 86 vCPU-minutes."]}}